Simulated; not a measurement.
{"formula": "Y2Fe3Ni", "space_group": "R-3m", "property": "orbital make-up of the electronic states", "method": {"name": "r²SCAN, with Löwdin's projections of the states", "program": "our DFT code", "known_error": "In our tests on 61 crystals, our DFT code and VASP agreed within 0.05 eV on a centre and 1 point on a share nine times in ten, but another choice of orbitals often changes a share by 10 to 60% of itself, and typically moves a centre by 0.1 eV, or by 0.3 for an early metal's d and 0.7 for a metal's p."}, "notes": ["Our DFT code projects the states on free atoms' orbitals, made orthogonal by Löwdin's method, and our own script averages over energy, so counts and shares are approximate.", "A shell's centre is the mean energy of the middle 80% of its filled states, over all its element's atoms, and its marks are the means around their 10% and 90% points. Its count includes its share of the bonds, so a formally empty shell has one too.", "Energies are from the Fermi level, and states are counted down to −12 eV, or −17 for Y 4d. A shell may have gaps between its marks, so its centre is a mean and needn't be a level. Weight in a distant band can pull a mark far out, and the centre too.", "Densities of states are of both spins, and are converged to about 5%, except beside narrow peaks and in dips. Those at the Fermi level are averaged over about 0.1 eV, so beside a steep edge they take in its tail.", "The rest of the states lies in shells that aren't named, such as most elements' outer s, or in no orbital, as between the atoms. Most metals' empty p shells aren't projected on, so their neighbours' counts and shares take in part of that weight.", "The d shell of Y is wide enough to take in part of the neighbours' states, so its weight in the filled states and at the Fermi level can be too high.", "The remaining notes are on the crystal's structure and ground state.", "r²SCAN puts the magnetic metals Cr, Fe and Co too low in energy beside many of their compounds, so one that has been made can seem unstable, most of all where that element is among its competing phases.", "r²SCAN can give a metal moments that are too large, or that the real one lacks, and can choose the wrong order."], "values": {"filled_shells": {"Y 4d": {"electrons_per_atom": 2.4, "centre_eV": -2.21, "lower_mark_eV": -4.4, "upper_mark_eV": -0.6}, "Fe 3d": {"electrons_per_atom": 6.7, "centre_eV": -2.59, "lower_mark_eV": -4.0, "upper_mark_eV": -0.8}, "Ni 3d": {"electrons_per_atom": 8.8, "centre_eV": -2.38, "lower_mark_eV": -3.5, "upper_mark_eV": -1.5}}, "states_at_the_fermi_level_per_eV_per_atom": 0.71, "mean_states_per_eV_per_atom_in_ranges_from_the_fermi_level": {"−1.5 to 0 eV": 0.99, "−0.3 to 0 eV": 0.57, "0 to 0.3 eV": 0.91, "0 to 1.5 eV": 0.93}, "shares_at_the_fermi_level_percent": {"Fe 3d": 53, "Y 4d": 19, "Ni 3d": 12, "the rest": 16}, "states_at_the_fermi_level_per_eV_per_atom_of_its_element": {"Y 4d": 0.4, "Fe 3d": 0.75, "Ni 3d": 0.49}}, "structure": {"cell": {"a": 5.151, "c": 12.874}, "sites": [["Y", "6c", 0, 0, 0.3753], ["Fe", "9d", 0.5, 0, 0.5], ["Ni", "3a", 0, 0, 0]], "relaxed_in": "r²SCAN", "starting_structure": "a guess, made by putting other elements into another crystal's structure, and relaxing or resizing it with learned potentials"}, "ground_state": {"method": "r²SCAN", "program": "our DFT code", "energy_above_hull_meV_per_atom": 80, "magnetic_order": "ferromagnetic"}, "notes_on_the_results": {"notes": ["Within 1.5 eV of the Fermi level the density of states, per eV and atom and averaged over about 0.1 eV, is highest (1.43) at −1.00 eV. Within 1.5 eV of the Fermi level it is lowest (0.44) at −0.30 eV."]}, "run_times": {"this_property": ["Our DFT code, r²SCAN single point with density of states (6 atoms, 9×9×9 k-mesh, 16×16×16 k-mesh for the density of states, spin-polarised): 32 s on 16 vCPUs (AMD EPYC)."]}}